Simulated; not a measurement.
{"series": "Wet etching by HF, with 3 further water molecules: SiF₃ bound to a larger piece of Si or SiGe", "what_changes": "the group that leaves", "about": "These values are gathered from the members' own records, and the series may have further members that aren't given here. A pair of members is compared in the methods that have both. The methods disagree on it if two put it in opposite orders, each by more than any stated margin, and it's otherwise too close to tell if one is within that margin. Signs are counted likewise. A percentage is null where the mean size is within the margin. Agreement between methods doesn't show that they're right.", "quantities": [{"quantity": "the free-energy barrier at 25 °C, in kJ/mol, as the largest rise from the separate reactants, their complex or an intermediate", "methods_and_checks": ["Each cluster is a free molecule, whose name gives the bond that breaks after a dash, or as atoms 1 and 2 of its SMILES, and one step's rate isn't a film's etch rate. The functionals' values are def2-TZVPD single points by PySCF 2.15.1, in SMD water unless another continuum is named, on B3LYP-D4's structures, which a learned potential proposed, and with B3LYP-D4's vibrations. Any CCSD(T) is Psi4 1.11's DLPNO, with MP2's correction to the basis limit and ωB97M-V's solvation. The separate reactants are the cluster alone, and the etchant with its waters, each at 1 mol/L but for water, which is pure. Every method's barrier is along the path whose top is the lowest found by ωB97M-V, though it may start from a minimum beside that path, and every method's highest free energy is on that same path, which needn't be the lowest by the other methods. These calculations missed their check against measurements. ωB97M-V's barriers are 13 kJ/mol (17%) off on average for molecules in water, and order 49 of 53 clearly different pairs rightly, but its differences are about as far off as the measured ones are large. Against films' etch rates it's 27 kJ/mol (30%) off for Si, Ge and their compounds, and 44 (54%) too low for metals' oxides. It orders only 24 of 35 clear pairs of films rightly, and wrongly makes nitride faster than silica in dilute HF, and Ge slower than Si in H₂O₂."], "members": [{"member": "SiF₃–SiH₃", "note": "Associative. Its record lists a doubt.", "ωB97M-V": 102.9, "PBE0-D3(BJ)": 106.4, "r²SCAN-D4": 94.1, "LC-ωPBE-D3(BJ)": 121.4, "CCSD(T)": 111.9, "ωB97M-V in C-PCM": 114.2}, {"member": "SiF₃–SiH₂SiH₃", "note": "Associative. Its record lists a doubt.", "ωB97M-V": 92.3, "PBE0-D3(BJ)": 94.8, "r²SCAN-D4": 84.5, "LC-ωPBE-D3(BJ)": 111.9, "CCSD(T)": 99.1, "ωB97M-V in C-PCM": 104.2}, {"member": "SiF₃–SiH(SiH₃)₂", "note": "Associative. Its record lists a doubt.", "ωB97M-V": 83.5, "PBE0-D3(BJ)": 87.5, "r²SCAN-D4": 77.6, "LC-ωPBE-D3(BJ)": 105.5, "ωB97M-V in C-PCM": 95.7}, {"member": "SiF₃–Si(SiH₃)₂GeH₃", "note": "Associative. Its record lists a doubt.", "ωB97M-V": 87.5, "PBE0-D3(BJ)": 97.3, "r²SCAN-D4": 82.4, "LC-ωPBE-D3(BJ)": 107.1, "ωB97M-V in C-PCM": 112.9}, {"member": "SiF₃–Si(SiH₃)(GeH₃)₂", "note": "Associative. Its record lists a doubt.", "ωB97M-V": 83.3, "PBE0-D3(BJ)": 86.3, "r²SCAN-D4": 77.1, "LC-ωPBE-D3(BJ)": 104.8, "ωB97M-V in C-PCM": 94.2}, {"member": "SiF₃–Ge(SiH₃)₃", "note": "Associative. Its record lists a doubt.", "ωB97M-V": 62.5, "PBE0-D3(BJ)": 65.7, "r²SCAN-D4": 55.1, "LC-ωPBE-D3(BJ)": 84.6, "ωB97M-V in C-PCM": 80.4}, {"member": "SiF₃–Ge(GeH₃)₃", "note": "Associative. Its record lists a doubt.", "ωB97M-V": 72.9, "PBE0-D3(BJ)": 75.8, "r²SCAN-D4": 63.8, "LC-ωPBE-D3(BJ)": 96.7, "ωB97M-V in C-PCM": 81.1}], "agreement": {"margin": 4.0, "all methods": {"on_each_member's_sign": {"agree": 7, "disagree": 0}, "on_each_pair's_order": {"agree": 15, "disagree": 1, "too_close_to_tell": 5}}, "PBE0-D3(BJ) against ωB97M-V": {"on_each_member's_sign": {"agree": 7, "disagree": 0}, "on_each_pair's_order": {"agree": 18, "disagree": 0, "too_close_to_tell": 3}, "mean_difference": 4.13, "mean_absolute_difference_as_percent_of_the_mean_size": 4.9, "mean_absolute_difference_in_changes_between_members_as_percent_of_their_mean_size": 15.0}, "r²SCAN-D4 against ωB97M-V": {"on_each_member's_sign": {"agree": 7, "disagree": 0}, "on_each_pair's_order": {"agree": 18, "disagree": 0, "too_close_to_tell": 3}, "mean_difference": -7.19, "mean_absolute_difference_as_percent_of_the_mean_size": 8.6, "mean_absolute_difference_in_changes_between_members_as_percent_of_their_mean_size": 11.8}, "LC-ωPBE-D3(BJ) against ωB97M-V": {"on_each_member's_sign": {"agree": 7, "disagree": 0}, "on_each_pair's_order": {"agree": 18, "disagree": 0, "too_close_to_tell": 3}, "mean_difference": 21.0, "mean_absolute_difference_as_percent_of_the_mean_size": 25.1, "mean_absolute_difference_in_changes_between_members_as_percent_of_their_mean_size": 14.2}, "ωB97M-V in C-PCM against ωB97M-V": {"on_each_member's_sign": {"agree": 7, "disagree": 0}, "on_each_pair's_order": {"agree": 16, "disagree": 1, "too_close_to_tell": 4}, "mean_difference": 14.0, "mean_absolute_difference_as_percent_of_the_mean_size": 16.7, "mean_absolute_difference_in_changes_between_members_as_percent_of_their_mean_size": 40.5}, "CCSD(T) against ωB97M-V": {"on_each_member's_sign": {"agree": 2, "disagree": 0}, "on_each_pair's_order": {"agree": 1, "disagree": 0}, "mean_difference": 7.9, "mean_absolute_difference_as_percent_of_the_mean_size": 8.1, "mean_absolute_difference_in_changes_between_members_as_percent_of_their_mean_size": 20.8}}}, {"quantity": "the path's highest free energy above the separate reactants at 25 °C, in kJ/mol", "methods_and_checks": ["Each cluster is a free molecule, whose name gives the bond that breaks after a dash, or as atoms 1 and 2 of its SMILES, and one step's rate isn't a film's etch rate. The functionals' values are def2-TZVPD single points by PySCF 2.15.1, in SMD water unless another continuum is named, on B3LYP-D4's structures, which a learned potential proposed, and with B3LYP-D4's vibrations. Any CCSD(T) is Psi4 1.11's DLPNO, with MP2's correction to the basis limit and ωB97M-V's solvation. The separate reactants are the cluster alone, and the etchant with its waters, each at 1 mol/L but for water, which is pure. Every method's barrier is along the path whose top is the lowest found by ωB97M-V, though it may start from a minimum beside that path, and every method's highest free energy is on that same path, which needn't be the lowest by the other methods. These calculations missed their check against measurements. ωB97M-V's barriers are 13 kJ/mol (17%) off on average for molecules in water, and order 49 of 53 clearly different pairs rightly, but its differences are about as far off as the measured ones are large. Against films' etch rates it's 27 kJ/mol (30%) off for Si, Ge and their compounds, and 44 (54%) too low for metals' oxides. It orders only 24 of 35 clear pairs of films rightly, and wrongly makes nitride faster than silica in dilute HF, and Ge slower than Si in H₂O₂."], "members": [{"member": "SiF₃–SiH₃", "ωB97M-V": 102.9, "PBE0-D3(BJ)": 106.4, "r²SCAN-D4": 94.1, "LC-ωPBE-D3(BJ)": 121.4, "CCSD(T)": 111.9, "ωB97M-V in C-PCM": 114.2}, {"member": "SiF₃–SiH₂SiH₃", "ωB97M-V": 92.3, "PBE0-D3(BJ)": 94.8, "r²SCAN-D4": 84.0, "LC-ωPBE-D3(BJ)": 111.9, "CCSD(T)": 99.1, "ωB97M-V in C-PCM": 104.2}, {"member": "SiF₃–SiH(SiH₃)₂", "ωB97M-V": 83.5, "PBE0-D3(BJ)": 87.5, "r²SCAN-D4": 76.1, "LC-ωPBE-D3(BJ)": 105.5, "ωB97M-V in C-PCM": 95.7}, {"member": "SiF₃–Si(SiH₃)₂GeH₃", "ωB97M-V": 87.5, "PBE0-D3(BJ)": 97.3, "r²SCAN-D4": 82.4, "LC-ωPBE-D3(BJ)": 107.1, "ωB97M-V in C-PCM": 112.9}, {"member": "SiF₃–Si(SiH₃)(GeH₃)₂", "ωB97M-V": 83.3, "PBE0-D3(BJ)": 86.3, "r²SCAN-D4": 77.1, "LC-ωPBE-D3(BJ)": 104.8, "ωB97M-V in C-PCM": 94.2}, {"member": "SiF₃–Ge(SiH₃)₃", "ωB97M-V": 62.5, "PBE0-D3(BJ)": 65.7, "r²SCAN-D4": 54.4, "LC-ωPBE-D3(BJ)": 84.6, "ωB97M-V in C-PCM": 80.4}, {"member": "SiF₃–Ge(GeH₃)₃", "ωB97M-V": 72.9, "PBE0-D3(BJ)": 75.8, "r²SCAN-D4": 63.8, "LC-ωPBE-D3(BJ)": 96.7, "ωB97M-V in C-PCM": 81.1}], "agreement": {"margin": 4.0, "all methods": {"on_each_member's_sign": {"agree": 7, "disagree": 0}, "on_each_pair's_order": {"agree": 15, "disagree": 1, "too_close_to_tell": 5}}, "PBE0-D3(BJ) against ωB97M-V": {"on_each_member's_sign": {"agree": 7, "disagree": 0}, "on_each_pair's_order": {"agree": 18, "disagree": 0, "too_close_to_tell": 3}, "mean_difference": 4.13, "mean_absolute_difference_as_percent_of_the_mean_size": 4.9, "mean_absolute_difference_in_changes_between_members_as_percent_of_their_mean_size": 15.0}, "r²SCAN-D4 against ωB97M-V": {"on_each_member's_sign": {"agree": 7, "disagree": 0}, "on_each_pair's_order": {"agree": 18, "disagree": 0, "too_close_to_tell": 3}, "mean_difference": -7.57, "mean_absolute_difference_as_percent_of_the_mean_size": 9.1, "mean_absolute_difference_in_changes_between_members_as_percent_of_their_mean_size": 11.0}, "LC-ωPBE-D3(BJ) against ωB97M-V": {"on_each_member's_sign": {"agree": 7, "disagree": 0}, "on_each_pair's_order": {"agree": 18, "disagree": 0, "too_close_to_tell": 3}, "mean_difference": 21.0, "mean_absolute_difference_as_percent_of_the_mean_size": 25.1, "mean_absolute_difference_in_changes_between_members_as_percent_of_their_mean_size": 14.2}, "ωB97M-V in C-PCM against ωB97M-V": {"on_each_member's_sign": {"agree": 7, "disagree": 0}, "on_each_pair's_order": {"agree": 16, "disagree": 1, "too_close_to_tell": 4}, "mean_difference": 14.0, "mean_absolute_difference_as_percent_of_the_mean_size": 16.7, "mean_absolute_difference_in_changes_between_members_as_percent_of_their_mean_size": 40.5}, "CCSD(T) against ωB97M-V": {"on_each_member's_sign": {"agree": 2, "disagree": 0}, "on_each_pair's_order": {"agree": 1, "disagree": 0}, "mean_difference": 7.9, "mean_absolute_difference_as_percent_of_the_mean_size": 8.1, "mean_absolute_difference_in_changes_between_members_as_percent_of_their_mean_size": 20.8}}}, {"quantity": "the free energy of the whole reaction with the neutral reagent, between separate molecules with no explicit water at 25 °C, in kJ/mol", "methods_and_checks": ["Each cluster is a free molecule, whose name gives the bond that breaks after a dash, or as atoms 1 and 2 of its SMILES, and one step's rate isn't a film's etch rate. The functionals' values are def2-TZVPD single points by PySCF 2.15.1, in SMD water unless another continuum is named, on B3LYP-D4's structures, which a learned potential proposed, and with B3LYP-D4's vibrations. Any CCSD(T) is Psi4 1.11's DLPNO, with MP2's correction to the basis limit and ωB97M-V's solvation. The separate reactants are the cluster alone, and the etchant with its waters, each at 1 mol/L but for water, which is pure.", "Against eight measured equilibria, ωB97M-V's net reactions are 28 kJ/mol (109%) too favourable for the four in which HF replaces a borate's OH, and 6 (47%) off on average for the rest.", "Against the NBS tables (Wagman et al., J. Phys. Chem. Ref. Data 11, Suppl. 2, 1982), ωB97M-V in SMD hydrates a lone HF 14 kJ/mol (43%) too weakly, and a water 4 kJ/mol (16%) too strongly, which by itself makes the side with HF too high."], "members": [{"member": "SiF₃–SiH₃", "ωB97M-V": -131.4, "PBE0-D3(BJ)": -113.3, "r²SCAN-D4": -132.9, "LC-ωPBE-D3(BJ)": -116.1, "CCSD(T)": -133.4, "ωB97M-V in C-PCM": -133.7}, {"member": "SiF₃–SiH₂SiH₃", "ωB97M-V": -128.7, "PBE0-D3(BJ)": -110.7, "r²SCAN-D4": -130.2, "LC-ωPBE-D3(BJ)": -113.2, "CCSD(T)": -131.5, "ωB97M-V in C-PCM": -131.1}, {"member": "SiF₃–SiH(SiH₃)₂", "ωB97M-V": -123.1, "PBE0-D3(BJ)": -105.1, "r²SCAN-D4": -124.6, "LC-ωPBE-D3(BJ)": -107.3, "CCSD(T)": -126.7, "ωB97M-V in C-PCM": -125.6}, {"member": "SiF₃–Si(SiH₃)₂GeH₃", "ωB97M-V": -116.0, "PBE0-D3(BJ)": -97.9, "r²SCAN-D4": -117.5, "LC-ωPBE-D3(BJ)": -99.7, "CCSD(T)": -120.2, "ωB97M-V in C-PCM": -120.4}, {"member": "SiF₃–Si(SiH₃)(GeH₃)₂", "ωB97M-V": -115.7, "PBE0-D3(BJ)": -97.6, "r²SCAN-D4": -117.4, "LC-ωPBE-D3(BJ)": -99.4, "CCSD(T)": -119.9, "ωB97M-V in C-PCM": -121.8}, {"member": "SiF₃–Ge(SiH₃)₃", "ωB97M-V": -104.4, "PBE0-D3(BJ)": -90.8, "r²SCAN-D4": -109.5, "LC-ωPBE-D3(BJ)": -92.3, "CCSD(T)": -109.4, "ωB97M-V in C-PCM": -107.3}, {"member": "SiF₃–Ge(GeH₃)₃", "ωB97M-V": -99.6, "PBE0-D3(BJ)": -85.7, "r²SCAN-D4": -105.2, "LC-ωPBE-D3(BJ)": -87.4, "ωB97M-V in C-PCM": -108.5}], "agreement": {"margin": 4.0, "all methods": {"on_each_member's_sign": {"agree": 7, "disagree": 0}, "on_each_pair's_order": {"agree": 17, "disagree": 0, "too_close_to_tell": 4}}, "PBE0-D3(BJ) against ωB97M-V": {"on_each_member's_sign": {"agree": 7, "disagree": 0}, "on_each_pair's_order": {"agree": 19, "disagree": 0, "too_close_to_tell": 2}, "mean_difference": 16.8, "mean_absolute_difference_as_percent_of_the_mean_size": 14.4, "mean_absolute_difference_in_changes_between_members_as_percent_of_their_mean_size": 14.5}, "r²SCAN-D4 against ωB97M-V": {"on_each_member's_sign": {"agree": 7, "disagree": 0}, "on_each_pair's_order": {"agree": 19, "disagree": 0, "too_close_to_tell": 2}, "mean_difference": -2.63, "mean_absolute_difference_as_percent_of_the_mean_size": 2.2, "mean_absolute_difference_in_changes_between_members_as_percent_of_their_mean_size": 13.0}, "LC-ωPBE-D3(BJ) against ωB97M-V": {"on_each_member's_sign": {"agree": 7, "disagree": 0}, "on_each_pair's_order": {"agree": 19, "disagree": 0, "too_close_to_tell": 2}, "mean_difference": 14.8, "mean_absolute_difference_as_percent_of_the_mean_size": 12.6, "mean_absolute_difference_in_changes_between_members_as_percent_of_their_mean_size": 14.1}, "ωB97M-V in C-PCM against ωB97M-V": {"on_each_member's_sign": {"agree": 7, "disagree": 0}, "on_each_pair's_order": {"agree": 17, "disagree": 0, "too_close_to_tell": 4}, "mean_difference": -4.21, "mean_absolute_difference_as_percent_of_the_mean_size": 3.6, "mean_absolute_difference_in_changes_between_members_as_percent_of_their_mean_size": 19.2}, "CCSD(T) against ωB97M-V": {"on_each_member's_sign": {"agree": 6, "disagree": 0}, "on_each_pair's_order": {"agree": 13, "disagree": 0, "too_close_to_tell": 2}, "mean_difference": -3.63, "mean_absolute_difference_as_percent_of_the_mean_size": 3.0, "mean_absolute_difference_in_changes_between_members_as_percent_of_their_mean_size": 10.9}}}]}